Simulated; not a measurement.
{"formula": "CuMg6ZnO8", "space_group": "P4/mmm", "property": "Bader charges", "method": {"name": "r²SCAN+U (U = 3 eV on Cu), with Bader's analysis of the density", "program": "our DFT code", "known_error": "In our tests on over 100 crystals, our DFT code's and VASP's mean charges of an element differed by 0.01 e in the median, and by about 0.3 e at most, in perchlorates, where our DFT code's match a calculation with all the electrons."}, "notes": ["Sites are numbered by element in the order of the structure's list, and are given only where an element's atoms differ by 0.05 e or more.", "A Bader charge is not an oxidation state: in a salt it's usually smaller, and in an alloy it also counts how the atoms share the space.", "Our own script averages the atoms' charges, and gives any maximum of the density on a bond between two like atoms of a non-metal or metalloid to those atoms.", "Electrons between the atoms, as in an electride, count as an atom's unless the density has a maximum there.", "The remaining notes are on the crystal's structure and ground state.", "r²SCAN+U can choose the wrong magnetic order, or give one to a crystal that really has none."], "caution": "The crystal's structure or ground state is in some doubt; see the notes after the results.", "values": {"mean_charges_e": {"Cu": 1.09, "Mg": 1.75, "Zn": 1.3, "O": -1.61}, "charges_of_unlike_sites_e": {"O1": -1.59, "O2": -1.55, "O3": -1.56, "O4": -1.74}, "mean_basin_volumes_Å3": {"Cu": 8.7, "Mg": 4.5, "Zn": 8.5, "O": 13.2}}, "structure": {"cell": {"a": 4.235, "c": 8.349}, "sites": [["Cu", "1a", 0, 0, 0], ["Mg", "1c", 0.5, 0.5, 0], ["Mg", "1d", 0.5, 0.5, 0.5], ["Mg", "4i", 0, 0.5, 0.247], ["Zn", "1b", 0, 0, 0.5], ["O", "2e", 0, 0.5, 0.5], ["O", "2f", 0, 0.5, 0], ["O", "2g", 0, 0, 0.2458], ["O", "2h", 0.5, 0.5, 0.2503]], "relaxed_in": "r²SCAN+U (U = 3 eV on Cu)", "starting_structure": "a calculated one from the Materials Project"}, "ground_state": {"method": "r²SCAN+U", "program": "our DFT code", "energy_above_hull_meV_per_atom": 35, "magnetic_order": "antiferromagnetic", "kind_of_order_is_decided_in_this_method": false}, "notes_on_the_results": {"notes": ["The remaining notes are on the crystal's structure and ground state.", "The magnetic order is undecided, since the lowest states are too close to rank with confidence.", "The Cu ions lie on a symmetry axis and, by a rough count from the net moment, may have their d level partly filled, and no run started from a Jahn–Teller distortion that alternates from ion to ion. So r²SCAN+U could have missed a gap that needs such a distortion, or an order of the orbitals or charges.", "The ground state's Fermi level lies about 0.8 eV below a gap of about 1.6 eV, with 2 holes between them for every 32 atoms.", "The crystal comes out as a metal with its U, which suits insulators: a U favours moments, and an order of charges or orbitals that would open a gap can be missed."]}, "run_times": {"this_property": ["Our DFT code, r²SCAN+U single point with Bader charges (32 atoms, 726 k-points, spin-polarised): 99 s on 16 vCPUs (AMD EPYC)."]}}